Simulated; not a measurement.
{"formula": "Cu2SbCl6", "space_group": "C2", "property": "Mössbauer parameters", "of": {"nucleus": "121Sb"}, "method": {"name": "r²SCAN+rVV10", "program": "dft", "known_error": "In our tests its isomer shifts missed 16 measured ones by 0.5 mm/s on average, and its quadrupole couplings missed 83 measured ones of various elements, three of them Sb's, by 10% in the median."}, "notes": ["The hyperfine field rests on the calculated magnetic order, leaves out its orbital and dipolar parts, and isn't given as a value. At Sb in Pd₂MnSb it was 15% too large (Phys. Rev. C 13, OSTI 7362589).", "The isomer shift is against InSb, from the density at the nucleus by a straight line that is fitted to the measured shifts of 16 sites. In our tests that line put InSb itself at +0.47 mm/s, and not at zero. How well it ranks similar crystals hasn't been tested.", "Spin–orbit coupling is left out, which can move the gradients at and beside Sb. In our tests it moved some heavy elements' by next to nothing, and Bi's in Bi₂Se₃ by over half.", "The gradients are those of the magnetic state, whose order, uneven filling of the orbitals or slight distortion can give a site a gradient or an asymmetry that the structure's symmetry forbids.", "The remaining notes are on the crystal's structure and ground state.", "In our tests on five chlorides and bromides, the gap in r²SCAN with a U was up to 1.5 eV too narrow.", "r²SCAN+U+rVV10 can choose the wrong magnetic order, or give one to a crystal that really has none."], "caution": "The crystal's structure or ground state is in some doubt; see the notes after the results.", "structure": {"cell": {"a": 12.167, "b": 11.275, "c": 6.555, "beta": 100.55}, "sites": [["Cu", "4c", 0.1645, 0, 0.1021], ["Cu", "4c", 0.184, 0.871, 0.5742], ["Sb", "2a", 0, 0.325, 0], ["Sb", "2b", 0, 0.5545, 0.5], ["Cl", "4c", 0.1177, 0.6993, 0.3637], ["Cl", "4c", 0.1214, 0.1752, 0.8897], ["Cl", "4c", 0.1238, 0.3376, 0.3818], ["Cl", "4c", 0.1262, 0.8554, 0.876], ["Cl", "4c", 0.1289, 0.0361, 0.4087], ["Cl", "4c", 0.1364, 0.5288, 0.8668]], "relaxed_in": "r²SCAN+U+rVV10 (U = 3 eV on Cu)", "starting_structure": "a calculated one from the Alexandria database"}, "values": {"sites": {"Sb1": {"isomer_shift_mm_per_s": -8.92, "quadrupole_coupling_mm_per_s": 5.49, "Vzz_1e21_V_per_m2": -12.5, "asymmetry": 0.47, "Vzz_axis": "along b", "contact_hyperfine_field_T": null}, "Sb2": {"isomer_shift_mm_per_s": -9.09, "quadrupole_coupling_mm_per_s": 3.97, "Vzz_1e21_V_per_m2": -9.05, "asymmetry": 0.59, "Vzz_axis": "along b", "contact_hyperfine_field_T": null}}, "mean_isomer_shift_mm_per_s": -9.0}, "ground_state": {"method": "r²SCAN+U+rVV10", "program": "dft", "energy_above_hull_meV_per_atom": 80, "magnetic_order": "ferromagnetic", "kind_of_order_is_decided_in_this_method": false}, "notes_on_the_results": {"notes": ["The parameters are for atoms at rest. Velocities are for the γ ray of 37.13 keV. They are calculated without the U, on the structure and in the magnetic order that r²SCAN+U+rVV10 gave. The coupling is eQVzz, for the ground level's tabulated quadrupole moment Q of −543 mb (Stone, IAEA, INDC(NDS)-0833, 2021). A site's number counts its element's sites in the structure's order.", "At Sb1 the calculation gives a contact hyperfine field of +5.5 T, counted as positive along the crystal's net spin moment.", "At Sb2 the calculation gives a contact hyperfine field of +16.2 T, counted as positive along the crystal's net spin moment.", "By Löwdin's projections, Sb1's valence shell holds 1.92 s and 1.98 p electrons, of which the p orbital along the axis of Vzz holds 0.72 electrons, and the two across it 0.63 each on average; Sb2's valence shell holds 1.93 s and 1.97 p electrons, of which the p orbital along the axis of Vzz holds 0.70 electrons, and the two across it 0.64 each on average. These counts move charge from anions to cations, so they compare only between sites with like neighbours, and to about 0.03 electron. In our tests an imbalance of under 0.2 electron followed the gradient poorly. In a few test crystals an s electron was worth about −19 mm/s of shift, and a p electron +1.", "The remaining notes are on the crystal's structure and ground state.", "The crystal's relaxation began in space group C2/c with 18 atoms in the primitive cell, and didn't keep that symmetry.", "The magnetic order is undecided, since the lowest states are too close to rank with confidence.", "The gap depends on the order: in r²SCAN+U+rVV10 and on the same k-points, another state, with opposed spins and no net moment, has a gap that is 0.06 eV wider.", "The electrons with a U may settle in several states, and this is the lowest that a search found in this cell."]}, "run_times": {"this_property": ["r²SCAN+rVV10 single point, 3 runs (36 atoms, spin-polarised): from 2.8 min (12 k-points) to 5.0 min (45 k-points) on 16 vCPUs (Intel Xeon), summing to 12 min.", "r²SCAN+rVV10 single point with electric field gradients (36 atoms, 45 k-points, spin-polarised): 3.4 min on 16 vCPUs (Intel Xeon).", "Together these used 4.1 vCPU-hours."]}}